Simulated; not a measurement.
{"formula": "LiCeCuS3", "space_group": "P2_1/m", "property": "refractive index and optical absorption", "method": {"name": "r²SCAN by independent particles, moved to HSE06's gap, without excitons, local fields, phonons or spin–orbit coupling", "program": "dft", "known_error": "In our tests on 54 crystals with direct gaps over 1.2 eV, it missed the refractive index measured below the gap by 3% on average, while Abbe numbers were about a quarter too high, and absorption near the edge was often only half the measured."}, "notes": ["The onsets share the error of HSE06's gap. In our three tests on gaps that end in an empty f level, HSE06 without spin–orbit coupling lay 0 to 1.1 eV above the measured optical gap.", "The remaining notes are on the crystal's structure and ground state.", "r²SCAN leaves the 4f electron of trivalent Ce at the Fermi level, which can make an insulator a metal. A partly filled 4f shell has several states in r²SCAN, and a calculation can end in one that is up to 0.1 eV per atom above the lowest.", "r²SCAN puts Cu's and Ag's filled d levels too high, so such a compound's gap is typically 0.6 to 1.1 eV too narrow, and can close."], "caution": "Some of these results are doubtful; see the notes after them.", "structure": {"cell": {"a": 7.559, "b": 3.766, "c": 8.274, "beta": 103.22}, "sites": [["Li", "2e", 0.1513, 0.25, 0.1476], ["Ce", "2e", 0.6913, 0.25, 0.2321], ["Cu", "2e", 0.5958, 0.25, 0.5918], ["S", "2e", 0.081, 0.25, 0.8373], ["S", "2e", 0.2697, 0.25, 0.4935], ["S", "2e", 0.5892, 0.25, 0.8647]], "relaxed_in": "r²SCAN", "starting_structure": "a calculated one from the Alexandria database"}, "values": {"refractive_index_at_long_wavelengths": 3.28, "electronic_permittivity": 10.8, "refractive_index_at_589_nm": 2.81, "refractive_index_at_589_nm_by_polarisation": {"along b": 2.57, "at 9° from c": 2.94, "nearly perpendicular to the bc plane": 3.01}, "birefringence_at_long_wavelengths": 0.542, "birefringence_at_589_nm": 0.447, "abbe_number": null, "onset_of_direct_absorption_at_1_per_μm_eV": 1.2, "onset_above_band_gap_eV": 0.09, "onset_of_direct_absorption_at_10_per_μm_eV": 1.36, "direct_absorption_at_589_nm_per_μm": 36, "efficiency_of_an_ideal_solar_cell_0.5_μm_thick_by_direct_absorption_percent": 29.9}, "ground_state": {"method": "r²SCAN", "program": "dft", "energy_above_hull_meV_per_atom": 33, "magnetic_order": "none"}, "notes_on_the_results": {"notes": ["Every transition is moved up by 0.72 eV, which makes the least direct gap 1.18 eV, as in HSE06. The band gap in HSE06 is 1.10 eV, and without phonons nothing is absorbed between the two.", "The transition across r²SCAN's least direct gap, at Γ, is weak: its Kane energy 2|p|²/m is 0.08 eV, as a mean over polarisations. That is summed over the 2 transitions within about 0.03 eV of the lowest. No transition at that point up to 3.0 eV higher has a mean Kane energy of 1 eV.", "The polarisations' onsets lie close together: their spread, from where one reaches 1 per μm to where all do, is 0.08 eV.", "Up to 8 eV, the mean ε₂, smoothed by 0.1 eV, has peaks of 11 at 1.9 eV and 5.1 at 4.4 eV.", "Light of 589 nm lies above the direct gap, so the index there is the real part of a complex one, which we haven't tested and which can change fast with the wavelength. The mean index doesn't rise from 656 nm to 486, where it is 3.56 and 2.38, so it has no Abbe number.", "Sunlight (AM1.5G) offers 44.2 mA/cm² above the band gap of 1.10 eV, of which a film 500 nm thick on a mirror, with no reflection at its front, absorbs 40.1 by direct transitions. With only the radiative loss of a perfect absorber with that gap, a film's efficiency would be 29.9%. That is as uncertain as the absorption near the edge.", "The shift exceeds the gap that it corrects, so the strength of the absorption near the edge is uncertain. r²SCAN misplaces the f levels of Ce, so the transitions from or to them are unreliable.", "Spin–orbit coupling, which is left out, narrows the band gap by 0.09 eV, and may move the onsets by as much.", "The remaining notes are on the crystal's structure and ground state.", "Its Ce comes out tetravalent, with no moment, which is doubtful in a compound without N, O, F or Cl: in our tests Ce was trivalent in all 30 such compounds that had a gap and a measured structure, though most of their formulas ask for that. So the real crystal, if it exists, may have moments on Ce, and then a narrower gap or none, whatever the method's usual error."]}, "run_times": {"this_property": ["HSE06 single point with band energies (12 atoms, 72 k-points, bands at 4 k-points): 2.0 min on 16 vCPUs (Intel Xeon).", "r²SCAN single point with independent-particle optics (12 atoms, 150 k-points, 75-point k-mesh for the optics, 122 bands, k·p interpolation between the k-points): 3.4 min on 4 vCPUs (Intel Xeon).", "r²SCAN single point with independent-particle optics (12 atoms, 150 k-points, 1 k-point for the optics, 39 empty bands): 41 s on 4 vCPUs (Intel Xeon).", "Together these used 49 vCPU-minutes."]}}